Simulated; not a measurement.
{"formula": "C5H3Br2HgI2N", "space_group": "C2/c", "property": "point defect", "of": {"defect": "C vacancy", "site_is_one_of": [["C", "8f", 0.0944, 0.045, 0.1514], ["C", "8f", 0.1054, 0.0547, 0.2314], ["C", "8f", 0.1464, 0.0911, 0.7861], ["C", "8f", 0.1617, 0.2556, 0.6762], ["C", "8f", 0.1747, 0.2477, 0.7569]]}, "method": {"name": "r²SCAN+rVV10 supercell at one k-point, searched from several starting structures in PBEsol, corrected for its size, and set against HSE06's band edges", "program": "VASP 6.6.1, with our DFT code for the band edges and the permittivity, and pydefect 0.10.1 for the correction"}, "notes": ["Only the nearest neighbours are listed, so longer bonds may be left out.", "The remaining notes are on the crystal's structure and ground state.", "The gap in r²SCAN+rVV10 is typically 20 to 30% too narrow, by our tests.", "With spin–orbit coupling a gap in r²SCAN+rVV10 is usually too narrow, so it needn't be nearer the real one than the gap without."], "caution": "Some of these results are doubtful; see the notes after them.", "structure": {"cell": {"a": 30.925, "b": 4.259, "c": 18.733, "beta": 115.47}, "sites": [["Hg", "8f", 0.1052, 0.0926, 0.4809], ["C", "8f", 0.0944, 0.045, 0.1514], ["C", "8f", 0.1054, 0.0547, 0.2314], ["C", "8f", 0.1464, 0.0911, 0.7861], ["C", "8f", 0.1617, 0.2556, 0.6762], ["C", "8f", 0.1747, 0.2477, 0.7569], ["N", "8f", 0.1224, 0.1087, 0.6254], ["H", "8f", 0.063, 0.1611, 0.1075], ["H", "8f", 0.1559, 0.0829, 0.8489], ["H", "8f", 0.1829, 0.38, 0.6518], ["I", "8f", 0.0325, 0.3151, 0.9302], ["I", "8f", 0.1818, 0.4064, 0.4909], ["Br", "8f", 0.064, 0.2642, 0.2659], ["Br", "8f", 0.2314, 0.4478, 0.8277]], "relaxed_in": "r²SCAN+rVV10", "starting_structure": "a measured one from the Crystallography Open Database"}, "values": {"stable_charges": null, "transition_levels": null, "formation_energy_with_fermi_level_at_valence_band_top_eV": null, "formation_energy_with_fermi_level_in_mid_gap_eV": null}, "ground_state": {"method": "r²SCAN+rVV10", "program": "our DFT code", "energy_above_hull_meV_per_atom": 278, "magnetic_order": "none"}, "notes_on_the_results": {"notes": ["Charges from +2 to −2 were calculated, in a supercell of 112 atoms whose images lie 8.5 Å apart. There, at one mean-value k-point, away from Γ, VASP relaxed twelve defect structures with PBEsol, and then, with r²SCAN+rVV10, the best at each charge that the defect held. A relaxation stops, often at its first step in the second functional, once it is predicted to gain under 4 meV more in the first or 8 meV in the second, and that gain is counted. One that runs out of steps may have up to 50 meV left. The size correction (after Kumagai and Oba) uses a static permittivity taken as 4.8 to 9.8 by axis. In our DFT code's perturbation theory with r²SCAN a polar vibration is too near zero in frequency to fix the permittivity, and that vibration is taken as real and very soft. Of the five sites that C has, only three were calculated.", "The band edges are HSE06's, by our DFT code, 3.3 eV apart. Aligned by the mean electrostatic potential, HSE06's valence-band top lies 0.35 eV below r²SCAN+rVV10's, and its conduction-band bottom 0.37 eV above r²SCAN+rVV10's, whose gap is 2.56 eV with the supercell's settings. These values leave out spin–orbit coupling, which narrows the ground state's gap by 0.11 eV. Unless it is said below, a deep level stays put while those edges move, so its depth changes by that edge's shift.", "The defect's levels aren't settled, since at a charge of +2, +1, −1 and −2 a run didn't finish or didn't settle.", "The study goes on without counting those runs of the defect, so none of the numbers below is settled. That leaves no calculated state at a charge of −1 and −2, though one there may be stable. It may lie far lower, so any formation energy below may be far too high, and any charge beyond those that were calculated is a guess. As the Fermi level rises through the gap, the defect's charge goes from +1 to 0. (+1/0) lies 0.12 eV above the valence-band top and 3.17 eV below the conduction-band bottom.", "At a charge of 0, one H atom nearby moves 2.2 Å, into the empty site, and then has 1 C at 1.10 Å, and 3 atoms have between them formed 1 C–H bond of 1.10 Å and 1 C–C bond of 1.49 Å. At a charge of +1, with one unpaired electron and 62% of the atoms' spin on four I, one H atom nearby moves 2.2 Å, into the empty site, and then has 1 C at 1.10 Å, and 3 atoms have between them formed 1 C–H bond of 1.10 Å and 1 C–C bond of 1.49 Å.", "Formation energy, not settled: 1.10 eV with the Fermi level in mid-gap (0.98 eV at the valence-band top and 1.10 eV at the conduction-band bottom), with a chemical potential, counted from the element at 0 K, of 0.00 eV for C, in equilibrium with elemental C, solid HgBr₂ from the Materials Project and solid HgI₂ from the Materials Project. By these energies the crystal can't form from Br₂, H₂, I₂ and N₂ at 1000 K and 1 bar (−1.08 eV for Br, −0.71 eV for H, −1.06 eV for I and −1.03 eV for N), so, of the growths that its competing phases allow, the one that needs the least of those gases is taken, whether or not it is the best. These energies put the crystal 277 meV per atom above its competing phases of other formulas, so it is taken as level with them, which narrows the chemical potentials' range or fixes them.", "At a charge of +2, +1, −1 and −2 at least one starting structure didn't settle, or rearranged the whole cell, and is left out. It didn't settle on every site, so a lower one may have been missed. (+1/0) lies inside r²SCAN+rVV10's own valence band, and is in the gap only if it really stays put while that edge moves to HSE06's.", "The remaining notes are on the crystal's structure and ground state.", "The ground state's band edges weren't searched for again with spin–orbit coupling, so its gap with that may be too wide."], "on_the_method": {"known_error": "This sort of defect wasn't checked systematically, but donors' levels deeper than 0.1 eV were 0.4 eV from measured ones on average, and anion vacancies' 0.6 eV; formation energies were 0.5 eV off for Schottky and Frenkel pairs, nearly all in halides, and a like calculation of neutral oxygen vacancies was 0.8 eV off."}}, "run_times": {"this_property": ["Our DFT code, r²SCAN single point, 2 runs (56 atoms): 15 s (12 k-points) and 2.0 min (45 k-points) on 16 vCPUs (Intel Xeon).", "Our DFT code, r²SCAN single point with band energies, 4 runs (56 atoms): from 30 s (12 k-points, bands at 26 k-points) to 64 s (12 k-points, bands at 27 k-points) on 16 vCPUs (Intel Xeon), summing to 2.9 min.", "Our DFT code, HSE06 single point with band energies (56 atoms, 5 k-points, bands at 2 k-points): 5.2 min on 32 vCPUs (Intel Xeon).", "Our DFT code, r²SCAN DFPT Γ-point phonons, permittivity and Born charges with their ground state (56 atoms, 20 k-points, further k-points of its own for the field's response): 16 min on 16 vCPUs (Intel Xeon).", "pydefect, finite-size charge corrections, 6 runs: 2 to 3 s each on 4 vCPUs, summing to 15 s.", "Its runs, timed or not, include those on the perfect crystal, and any on an element, but not those behind its hull of competing phases."]}}